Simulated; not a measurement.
{"formula": "Ti2CO", "space_group": "I4_1/amd", "property": "orbital make-up of the electronic states", "method": {"name": "r²SCAN, with Löwdin's projections of the states", "program": "our DFT code", "known_error": "In our tests on 61 crystals, our DFT code and VASP agreed within 0.05 eV on a centre and 1 point on a share nine times in ten, but another choice of orbitals often changes a share by 10 to 60% of itself, and typically moves a centre by 0.1 eV, or by 0.3 for an early metal's d and 0.7 for a metal's p."}, "notes": ["Our DFT code projects the states on free atoms' orbitals, made orthogonal by Löwdin's method, and our own script averages over energy, so counts and shares are approximate.", "A shell's centre is the mean energy of the middle 80% of its filled states, over all its element's atoms, and its marks are the means around their 10% and 90% points. Its count includes its share of the bonds, so a formally empty shell has one too.", "What a shell has below the lowest energy that is counted, as in the 2s bands of N, O and F, is left out, so its count can be short.", "Energies are from the Fermi level, and states are counted down to −12 eV. A shell may have gaps between its marks, so its centre is a mean and needn't be a level. Weight in a distant band can pull a mark far out, and the centre too.", "Densities of states are of both spins, and are converged to about 5%, except beside narrow peaks and in dips. Those at the Fermi level are averaged over about 0.1 eV, so beside a steep edge they take in its tail.", "The rest of the states lies in shells that aren't named, such as most elements' outer s, or in no orbital, as between the atoms. Most metals' empty p shells aren't projected on, so their neighbours' counts and shares take in part of that weight."], "caution": "The crystal's structure or ground state is in some doubt; see the notes after the results.", "structure": {"origin_choice": 2, "cell": {"a": 4.274, "c": 8.729}, "sites": [["Ti", "8e", 0, 0.25, 0.1105], ["C", "4a", 0, 0.75, 0.125], ["O", "4b", 0, 0.25, 0.375]], "relaxed_in": "r²SCAN", "starting_structure": "a calculated one from the Alexandria database"}, "values": {"filled_shells": {"Ti 3d": {"electrons_per_atom": 2.6, "centre_eV": -3.69, "lower_mark_eV": -8.1, "upper_mark_eV": -0.5}, "C 2p": {"electrons_per_atom": 3.4, "centre_eV": -4.12, "lower_mark_eV": -5.8, "upper_mark_eV": -2.9}, "O 2p": {"electrons_per_atom": 5.0, "centre_eV": -7.18, "lower_mark_eV": -8.1, "upper_mark_eV": -5.4}}, "states_at_the_fermi_level_per_eV_per_atom": 0.38, "mean_states_per_eV_per_atom_in_ranges_from_the_fermi_level": {"−1.5 to 0 eV": 0.28, "−0.3 to 0 eV": 0.34, "0 to 0.3 eV": 0.41, "0 to 1.5 eV": 0.67}, "shares_at_the_fermi_level_percent": {"Ti 3d": 88, "O 2p": 6, "C 2p": 4, "the rest": 2}, "states_at_the_fermi_level_per_eV_per_atom_of_its_element": {"Ti 3d": 0.66, "C 2p": 0.059, "O 2p": 0.092}}, "ground_state": {"method": "r²SCAN", "program": "our DFT code", "energy_above_hull_meV_per_atom": 25, "magnetic_order": "none"}, "notes_on_the_results": {"notes": ["Within 1.5 eV of the Fermi level the density of states, per eV and atom and averaged over about 0.1 eV, is highest (1.04) at the upper end of that range. Within 1.5 eV of the Fermi level it is lowest (0.16) at the lower end of that range.", "The remaining notes are on the crystal's structure and ground state.", "The crystal lies 25 meV per atom above another structure of this formula, one from our own calculations in space group R-3m."]}, "run_times": {"this_property": ["Our DFT code, r²SCAN single point with density of states (8 atoms, 9×9×9 k-mesh, 17×17×17 k-mesh for the density of states): 10 s on 16 vCPUs (AMD EPYC)."]}}